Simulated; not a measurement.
{"step": "SiCl2OC(CH3)(CHC(CH3)(O))* → acac* + SiCl2*", "abbreviations": {"acac": "acetylacetonate, C5H7O2"}, "face": "MnP-type RhSi(011)", "about": "Part of a network of reactions for the thermal atomic layer deposition of RhSi on itself. The slab was cut from the crystal at rev-vdW-DF2's lattice (a = 5.570, b = 3.107, c = 6.393 Å), and is 7.0 Å thick, with its lowest 50% of atoms held and Si outermost. In rev-vdW-DF2 it had the lowest surface energy of 38 endings of 9 low-index faces that aren't polar, each in its smallest cell, at chemical potentials midway between those of the film's equilibria with its two neighbouring solids. In rev-vdW-DF2's tests of this slab with Cl, CO and an adatom, a finer k-mesh than the energies' moved an energy of adsorption by up to 0.02 eV (1.2%), and more held layers by 0.05 eV (3.8%), where the percentages are of those energies' mean size. The film is taken to be this form of the crystal, though it may grow in another, or be amorphous.", "method": "Plane-wave PAW DFT in our DFT code. rev-vdW-DF2 made the structures and vibrations, from starts that learned potentials proposed, and r²SCAN+rVV10, optB88-vdW and RPBE are single points on those structures. optB88-vdW is close kin to rev-vdW-DF2, so their agreement shows little, and RPBE has no dispersion, so it binds large fragments too weakly. A star marks what is adsorbed. Each fragment is alone in its cell on a clean face, where a film that grows is crowded and rough. Energies are electronic, with no zero-point energy unless they say so. The slab is Rh48Si48, with its lowest 48 atoms held, in a cell of 1.58 nm² by 25 Å, with a dipole correction. Its k-mesh is 2×2 shifted for structures and 2×2 shifted for energies, which are extrapolated from a Gaussian smearing of 0.2 eV. Each energy had a search for lower electronic states. rev-vdW-DF2's also tested for a magnet, and the other methods have spin only where it found one. Wavenumbers are with the slab held still, so by the reduced mass the stretch of a bond to one of its atoms is too low, by up to about half where that atom is much the lighter. Reactants and products are each at their lowest found, and apart, from runs that aren't among those timed here. Atoms count as bonded within 1.22 times the sum of their covalent radii plus 0.1 Å, and hollows of different stacking aren't told apart.", "search": "The learned potential PET-MAD began 18 scans and 40 guesses with the bonds half made, and refined the lowest, which it also tried at 24 other places. Another learned potential climbed from 32 copies of the lowest tops. DFT tried 3 of the lowest paths, and a lower one may exist. Moves between sites and conformers are taken to be faster than the step. One calculator jumped between all these structures, which is the likely cause of any warning on its trajectory's energy.", "known_errors": ["Against 15 barriers of small molecules on Ru, Rh, Ir and NiAl, derived from measurements (three are those of functionals that match molecular beams, one of them RPBE), the mean absolute error was 0.41 eV (46% of the mean size) in rev-vdW-DF2, 0.50 (55%) in r²SCAN+rVV10, 0.35 (39%) in optB88-vdW and 0.16 (18%) in RPBE. On average rev-vdW-DF2 put the 7 from the gas 0.56 eV (77%) too low, the 5 splittings on the surface 0.29 eV (31%) too low and the 3 recombinations 0.28 eV (22%) too high. In rev-vdW-DF2, 29 differences between them of over 0.2 eV (0.87 on average) were 58% off, and 86% had the right sign. So rev-vdW-DF2 missed our pass mark (0.2 eV and 25%, with differences under 50% off and 85% right in sign). RPBE met it. Trends between faces are barely tested. No measured case had a halogen, a precursor or a large ligand, or was on Mo or a silicide.", "A random 162 steps were searched again on PET-MAD alone, about three times as hard and from another seed. In rev-vdW-DF2 its top was over 0.1 eV lower (about 14% of a typical barrier) in 24, and that much higher in 11. Only 10 of the lower ones were converged saddles that lead to the products, and those were at most 0.5 eV lower.", "As a test of the program alone, VASP made r²SCAN+rVV10 single points on the same structures for 1099 steps of smaller fragments without spin. Its barriers differed from our DFT code's by a mean 0.004 eV (0.6% of their mean size), and by at most 0.03."], "outcome": "The top is a saddle that was converged on DFT's forces, with a negative curvature along its mode. DFT relaxations from its two sides gave the structures before and after it. Those could stop at 0.05 eV/Å, so either may be a shelf and no true minimum.", "top_above_the_reactants_eV": {"rev-vdW-DF2": 0.99, "r²SCAN+rVV10": 1.08, "optB88-vdW": 0.96, "RPBE": 0.67, "range": "0.41 eV, 44% of their mean size (0.12 eV without RPBE)"}, "reaction_energy_eV": {"rev-vdW-DF2": 0.34, "r²SCAN+rVV10": 0.38, "optB88-vdW": 0.46, "RPBE": 0.32, "range": "0.14 eV, 37% of their mean size (0.12 eV without RPBE)", "signs": "agree"}, "rates": {"about": "By transition-state theory, at kT/h over the highest in free energy of the top and the two sides, with no tunnelling, diffusion or count of equivalent paths. Where two fragments meet, a constant is per site, and is to be multiplied by both coverages. The adsorbate's atoms vibrate harmonically on a rigid slab, with imaginary modes and those under 50 cm⁻¹ raised to that, which understates the entropy of what is loosely bound.", "°C": [200, 300, 400], "forward": {"rev-vdW-DF2_zero_point_change_to_the_top_eV": -0.05, "rev-vdW-DF2_prefactor_over_the_top_at_300_°C_per_s": "1.1e+14", "log10_rate_constant_per_s": {"rev-vdW-DF2": [3.9, 5.8, 7.1], "r²SCAN+rVV10": [3.0, 5.0, 6.4], "optB88-vdW": [4.2, 6.0, 7.2], "RPBE": [7.3, 8.6, 9.4], "range": [4.3, 3.6, 3.0], "range_without_RPBE": [1.2, 1.0, 0.8]}}, "backward": {"rev-vdW-DF2_zero_point_change_to_the_top_eV": -0.03, "rev-vdW-DF2_prefactor_over_the_top_at_300_°C_per_s": "9.6e+13", "log10_rate_constant_per_s": {"rev-vdW-DF2": [7.4, 8.6, 9.5], "r²SCAN+rVV10": [6.8, 8.1, 9.0], "optB88-vdW": [8.8, 9.8, 10.5], "RPBE": [10.4, 11.1, 11.6], "range": [3.6, 3.0, 2.6], "range_without_RPBE": [2.0, 1.7, 1.5]}}}, "in_rev-vdW-DF2": {"apart": {"SiCl2OC(CH3)(CHC(CH3)(O))*": "O to 1 Si; C to 1 Si; Si to 2 Rh; Cl to 1 Si", "acac*": "O to 1 Si (×2); C to 1 Rh (×2)", "SiCl2*": "Si to 2 Rh"}, "along_the_path": {"before": {"eV_against_the_top_on_the_structures_mesh": -0.19, "parting_O14–Si15_Å": 1.72, "bonded": "O to 1 Si; Si to 2 Rh"}, "top": {"eV_against_the_top_on_the_structures_mesh": 0.0, "parting_O14–Si15_Å": 1.85, "bonded": "O to 1 Si (×2); Si to 2 Rh"}, "after": {"eV_against_the_top_on_the_structures_mesh": -0.62, "parting_O14–Si15_Å": 3.27, "bonded": "O to 1 Si (×2); Si to 2 Rh"}}, "at_the_top": {"bonds_to_the_slab_Å": {"O6–Si(s)": [1.73], "O14–Si(s)": [2.1], "Si15–Rh(s)": [2.36, 2.62]}, "own_bonds_Å": {"C1–C5": 1.49, "C5–O6": 1.31, "C5–C7": 1.41, "C7–C9": 1.39, "C9–C10": 1.48, "C9–O14": 1.36, "O14–Si15": 1.85, "Si15–Cl16": 2.09, "Si15–Cl17": 2.15}, "bader_charge_e": -0.63, "bader_charges_e": {"C1": 0.01, "C5": 0.69, "O6": -1.36, "C7": 0.0, "C9": 0.55, "C10": 0.03, "O14": -1.38, "Si15": 2.02, "Cl16": -0.73, "Cl17": -0.71}, "work_function_eV": {"clean": 4.84, "with_it": 4.22}, "d_band_centre_of_the_bonded_atoms_when_clean_eV": -2.06, "moment_of_the_cell_μB": 0.38, "largest_move_of_a_slab_atom_Å": 0.16, "wavenumbers_cm-1": "14 41 52 58 78 87 93 114 125 143 151 159 185 204 213 246 296 322 369 413 430 480 492 501 601 607 818 874 922 984 990 1000 1010 1135 1229 1298 1326 1340 1350 1401 1402 1419 1439 1529 2873 2909 2961 2969 3049 3050 3094", "structure_Å": "C1 0.00 0.00 3.05; H2 0.42 0.99 3.28; H3 0.52 -0.35 2.13; H4 0.20 -0.70 3.86; C5 -1.45 0.12 2.74; O6 -1.78 1.03 1.86; C7 -2.41 -0.68 3.39; H8 -2.03 -1.26 4.24; C9 -3.75 -0.87 3.09; C10 -4.65 -1.76 3.86; H11 -5.55 -1.20 4.17; H12 -4.16 -2.19 4.74; H13 -5.02 -2.57 3.20; O14 -4.28 -0.37 1.95; Si15 -5.06 1.22 1.40; Cl16 -4.25 2.69 2.64; Cl17 -6.85 0.81 2.50; Si(s) -1.85 1.28 0.15; Si(s) -4.33 -1.32 0.08; Rh(s) -4.16 0.96 -0.76; Rh(s) -6.75 1.98 -0.44"}}, "doubts": ["Some of these results are doubtful; see the notes after them."], "notes_on_the_results": {"doubts": ["On a rigid slab the saddle has no imaginary mode, so its lowest one is left out of the rates."]}, "run_times": ["a search for a fragment's poses with the learned potential PET-MAD (113 atoms): 1,094 s on 16 vCPUs (Intel Xeon).", "a search for a step's saddles with the learned potential PET-MAD (113 atoms): 2,235 s on 16 vCPUs (Intel Xeon).", "rev-vdW-DF2 search for a saddle and its ends in our DFT code, with the learned potential PET-MAD choosing the steps, 2 runs (113 atoms): 732 to 4,571 s each on 16 vCPUs (AMD EPYC, Intel Xeon).", "rev-vdW-DF2 relaxation of a slab in our DFT code (96 atoms): 34 s on 16 vCPUs (AMD EPYC).", "rev-vdW-DF2 single point on a slab in our DFT code, with a search for lower electronic states, 3 runs (96 to 113 atoms): 30 to 550 s each on 16 vCPUs (AMD EPYC).", "r²SCAN+rVV10 single point on a slab in our DFT code, with a search for lower electronic states, 2 runs (96 to 113 atoms): 138 to 312 s each on 16 vCPUs (AMD EPYC).", "optB88-vdW single point on a slab in our DFT code, with a search for lower electronic states, 2 runs (96 to 113 atoms): 26 to 707 s each on 16 vCPUs (AMD EPYC, Intel Xeon).", "RPBE single point on a slab in our DFT code, with a search for lower electronic states, 2 runs (96 to 113 atoms): 19 to 250 s each on 16 vCPUs (AMD EPYC).", "searches for saddles and their ends with a learned potential, and not DFT (113 atoms): 33 s on one shared H100.", "rev-vdW-DF2 force constants of an adsorbate by finite differences in our DFT code, 3 runs (113 atoms): 961 to 2,059 s each on 16 vCPUs (AMD EPYC, Intel Xeon)."]}